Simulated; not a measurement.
{"formula": "Sr3Ga3NbSi2O14", "space_group": "P321", "property": "lattice thermal conductivity", "of": {"temperature_K": 300}, "method": {"name": "the phonons' Boltzmann equation with three-phonon, four-phonon and isotope scattering, and wave-like tunnelling between branches, on forces from r²SCAN", "program": "The DFT code, phono3py 4.13 and FourPhonon 1.3, with our own scripts for the force constants", "known_error": "In our test of r²SCAN near 300 K on 44 crystals that are bonded in three dimensions, it lay typically 13% above single crystals' measured values and 50% above polycrystals', and one in ten was off by a factor of 2."}, "notes": ["The crystal is taken as perfectly ordered, and any mixing of its elements on one kind of site, as in a solid solution, would usually lower the conductivity, and greatly if their masses differ widely.", "The conductivity is a mean over directions, for the perfect lattice as it is at 0 K, whether or not that survives to this temperature.", "The force constants were fitted to the forces in 62 randomly displaced supercells, with Born charges found by perturbation theory with r²SCAN.", "The strongest bonds set the cubic forces' share, which says little of a loosely held atom.", "The carriers' medians are weighted by the heat that each mode carries, and that of the free path needn't be the product of the other two. These medians follow whichever modes still carry the heat, so more scattering can raise them.", "Branches are counted from the lowest at each wavevector.", "The phonons' mesh has 225 wavevectors, and a listed mode's share of the heat is that of all its equivalent wavevectors together. The modes nearest Γ also stand for the longer waves that the mesh misses, so their shares, and those of the lowest frequencies, depend on the mesh. The four-phonon rates are sampled at random, so the lifetime and share of a mode that is scattered mostly that way can be far off.", "Tunnelling between branches is in the conductivity, and is left out of the shares of the heat and of the medians.", "An element's sites are numbered in the order in which the structure lists them.", "Wavevectors q are in the reciprocal axes of the conventional cell.", "The remaining notes are on the crystal's structure and ground state.", "In a wide-gap oxide of Ti, V, Nb, Ta, Mo or W, the gap in r²SCAN is typically 0 to 15% below the measured edge of absorption, by our tests."], "caution": "The crystal's structure or ground state is in some doubt; see the notes after the results.", "structure": {"cell": {"a": 8.3, "c": 5.081}, "sites": [["Sr", "3e", 0.4281, 0, 0], ["Ga", "3f", 0.746, 0, 0.5], ["Nb", "1a", 0, 0, 0], ["Si", "2d", "1/3", "2/3", 0.464], ["O", "2d", "1/3", "2/3", 0.7782], ["O", "6g", 0.0941, 0.2217, 0.7682], ["O", "6g", 0.1668, 0.6927, 0.3305]], "relaxed_in": "r²SCAN", "starting_structure": "a calculated one from the Materials Project"}, "values": {"conductivity_W_per_m_K": 1.8, "conductivity_by_axis_W_per_m_K": {"a": 1.6, "b": 1.6, "c": 2.4}, "isotopically_pure_conductivity_W_per_m_K": 1.8, "conductivity_in_100_nm_grains_W_per_m_K": 1.6, "conductivity_by_axis_within_one_100_nm_grain_W_per_m_K": {"a": 1.4, "b": 1.4, "c": 2.1}, "frequency_below_which_heat_is_carried_in_100_nm_grains_cm-1": {"50%": 62, "90%": 265}, "percent_of_heat_by_the_lowest_three_branches_in_100_nm_grains": 61, "lattice_thermal_diffusivity_mm2_per_s": 0.8, "isochoric_heat_capacity_MJ_per_m3_K": 2.29, "heat_carriers": {"median_free_path_nm": 12, "median_speed_km_per_s": 2.5, "median_lifetime_ps": 4.1, "percent_of_heat_capacity_that_carries_half_the_heat": 0.84}, "frequency_below_which_heat_is_carried_cm-1": {"50%": 55, "90%": 240}, "percent_of_heat_by_frequency_cm-1": {"0 to 50": 41, "50 to 100": 31, "100 to 150": 8, "150 to 200": 6, "200 to 250": 5, "250 to 300": 3, "300 to 350": 2, "over 350": 5}, "percent_of_heat_by_branch": {"1": 27, "2": 32, "3": 8, "4": 2, "5": 2, "6": 1, "7 to 69": 28}, "modes_that_carry_the_most_heat": [{"branch": 2, "at": "q = (1/5, 0, 0)", "equivalent_wavevectors": 6, "frequency_cm-1": 31, "speed_km_per_s": 3.2, "lifetime_ps": 14, "percent_of_heat": 7.2}, {"branch": 1, "at": "q = (1/5, 0, 0)", "equivalent_wavevectors": 6, "frequency_cm-1": 28, "speed_km_per_s": 2.9, "lifetime_ps": 12, "percent_of_heat": 5.5}, {"branch": 2, "at": "q = (1/5, 0, 1/9)", "equivalent_wavevectors": 6, "frequency_cm-1": 38, "speed_km_per_s": 3.0, "lifetime_ps": 12, "percent_of_heat": 4.5}, {"branch": 1, "at": "q = (0, 1/5, 1/9)", "equivalent_wavevectors": 6, "frequency_cm-1": 36, "speed_km_per_s": 2.8, "lifetime_ps": 13, "percent_of_heat": 4.4}, {"branch": 2, "at": "q = (0, 1/5, 1/9)", "equivalent_wavevectors": 6, "frequency_cm-1": 37, "speed_km_per_s": 2.8, "lifetime_ps": 11, "percent_of_heat": 3.5}, {"branch": 1, "at": "q = (0, 0, 1/9)", "equivalent_wavevectors": 2, "frequency_cm-1": 24, "speed_km_per_s": 3.4, "lifetime_ps": 19, "percent_of_heat": 3.2}, {"branch": 2, "at": "q = (1/5, 1/5, 1/9)", "equivalent_wavevectors": 12, "frequency_cm-1": 56, "speed_km_per_s": 2.7, "lifetime_ps": 6.2, "percent_of_heat": 3.2}, {"branch": 3, "at": "q = (1/5, 0, 0)", "equivalent_wavevectors": 6, "frequency_cm-1": 50, "speed_km_per_s": 4.3, "lifetime_ps": 3.3, "percent_of_heat": 3.1}], "heat_capacity_weighted_anharmonic_linewidth_percent_of_frequency": 3.0, "cubic_forces_at_classical_thermal_displacements_percent_of_harmonic": 15, "four_phonon_percent_of_heat_carrying_phonons_scattering": 15, "tunnelling_percent_of_conductivity": 28}, "ground_state": {"method": "r²SCAN", "program": "dft", "energy_above_hull_meV_per_atom": 0, "magnetic_order": "none"}, "notes_on_the_results": {"notes": ["The conductivity would be 18% higher without four-phonon scattering, and unchanged in the relaxation-time approximation.", "Our own correction for the longest sound waves, which phono3py's mesh samples poorly, gives 12% of the conductivity.", "The grains' walls are taken to scatter every phonon. The conductivity in grains includes 0.51 W/(m K) of tunnelling, which was calculated again with the walls' scattering added to the modes' widths. The values by axis within one grain include tunnelling.", "Tunnelling isn't calculated again for the mean values without four-phonon scattering and with one isotope of each element, but is held at 0.51 W/(m K).", "By the fitted force constants, the lowest optical mode at Γ is 65 cm⁻¹, with 70% of its kinetic energy on O (67% on O3) and 20% on Sr; and the lowest mode of the waves that double the cell, at M, is 60 cm⁻¹, moving the atoms mostly perpendicular to c, with 32% of its kinetic energy on Sr, 25% on O (15% on O2), 20% on Ga and 18% on Nb. A mode can be low because its atoms are heavy, so these shares needn't show which atom is held most loosely.", "A separate calculation of its harmonic spectrum, by frozen waves, found no imaginary mode at its own wavevectors.", "The remaining notes are on the crystal's structure and ground state.", "Learned potentials relaxed some other structures of this formula and put them higher, and DFT didn't calculate them, so one may still be lower."]}, "run_times": {"this_property": ["Drawing of randomly displaced supercells: 3 s on 4 vCPUs (AMD EPYC).", "r²SCAN single point, 56 runs: from 7 s (115 atoms, 2 k-points) to 26 s (115 atoms, 2×2×2 k-mesh) on 16 vCPUs (AMD EPYC), summing to 12 min.", "r²SCAN single point, 10 runs: from 17 s (92 atoms, 2 k-points) to 25 s (69 atoms, 4 k-points) on 4 vCPUs (AMD EPYC), summing to 3.8 min.", "r²SCAN DFPT permittivity and Born charges with their ground state (23 atoms, 36 k-points, further k-points of its own for the field's response): 17 s on 16 vCPUs (AMD EPYC).", "phono3py and FourPhonon, phonon Boltzmann transport with three-phonon scattering and randomly sampled four-phonon processes, after a fit of force constants to given forces (23 atoms, 225 three-phonon q-points): 3.3 min on 16 vCPUs (AMD EPYC).", "Together these used 4.5 vCPU-hours."]}}